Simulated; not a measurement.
{"formula": "Ba2NiRh3Sn4", "space_group": "P-4m2", "property": "relaxed structure and formation energy", "method": {"name": "r²SCAN", "program": "dft", "known_error": "On alloys and other crystals with few anions or none in our tests, it missed measured formation enthalpies by 0.05 eV per atom and volumes by 1.5% on average. Its competing phases and elements may have used any of our builds. Put on one zero, their energies agreed within 0.13 meV per atom in nine of ten, but about one magnetic run in fifty ended in another state."}, "notes": ["A learned potential took the relaxation's first steps, and DFT finished it. No distortion of lower symmetry was looked for, except any that an order of spins or orbitals brings, so the crystal may be unstable against one.", "The values with spin–orbit coupling rest on a further run, with no atom moved. All the others leave it out.", "The hull is built from a list of measured and predicted phases of these elements, in the same method. Most of those were relaxed by a learned potential and then loosely by DFT, which in a few left the potential's cell as it was.", "In our tests the cohesive energies of 22 transition metals missed by 0.4 eV per atom on average, and a compound carries its elements' errors in proportion.", "The states at the Fermi level are averaged over about 0.1 eV.", "A label such as Rh1 counts that element's sites, in the structure's order.", "Our list of phases has no other structure of this formula, so none was compared.", "r²SCAN puts grey tin, the reference for Sn, about 0.1 eV per atom too far below white tin, the metal (against the real difference in Mehl et al., arXiv:2010.07168). So a metal's formation energy can be about 0.1 eV too high for each Sn atom, as our fit to measured intermetallics also finds, with a wide scatter. That changes its energy above the hull only where elemental Sn is a competing phase."], "structure": {"cell": {"a": 4.671, "c": 10.636}, "sites": [["Ba", "2g", 0, 0.5, 0.2414], ["Ni", "1a", 0, 0, 0], ["Rh", "1b", 0.5, 0.5, 0], ["Rh", "2g", 0, 0.5, 0.6276], ["Sn", "1c", 0.5, 0.5, 0.5], ["Sn", "1d", 0, 0, 0.5], ["Sn", "2g", 0, 0.5, 0.886]], "relaxed_in": "r²SCAN", "before_relaxation": {"source": "a calculated one from the Alexandria database", "space_group": "P-4m2", "cell": {"a": 4.725, "c": 10.689}, "sites": [["Ba", "2g", 0, 0.5, 0.2412], ["Ni", "1a", 0, 0, 0], ["Rh", "1b", 0.5, 0.5, 0], ["Rh", "2g", 0, 0.5, 0.6268], ["Sn", "1c", 0.5, 0.5, 0.5], ["Sn", "1d", 0, 0, 0.5], ["Sn", "2g", 0, 0.5, 0.8849]]}}, "values": {"formation_energy_eV_per_atom": -0.552, "energy_above_hull_meV_per_atom": 59, "cohesive_energy_eV_per_atom": 4.36, "band_gap_eV": 0.0, "states_at_fermi_level_per_eV_per_atom": 0.73, "unenhanced_sommerfeld_coefficient_mJ_per_K2_per_mol_of_atoms": 1.73, "density_g_per_cm3": 7.99, "volume_Å3_per_atom": 23.21, "magnetic_order": "none", "formation_energy_with_spin_orbit_eV_per_atom": -0.551, "band_gap_with_spin_orbit_eV": 0.0, "states_at_fermi_level_with_spin_orbit_per_eV_per_atom": 0.74, "dimensions_of_bonding": 3, "is_polar": false, "nearest_neighbours_Å": {"Ni–Sn": 2.63, "Rh–Sn": 2.63, "Ba–Ni": 3.47}, "neighbours": {"Ba": "2 Ni at 3.47 Å, 6 Rh (2 at 3.47 and 4 at 3.58 Å) and 9 Sn (4 at 3.57, 4 at 3.61 and 1 at 3.78 Å)", "Ni": "4 Sn at 2.63 Å, 4 Rh at 3.30 Å and 4 Ba at 3.47 Å", "Rh1": "4 Sn at 2.63 Å, 4 Ni at 3.30 Å and 4 Ba at 3.47 Å", "Rh2": "5 Sn (4 at 2.70 and 1 at 2.75 Å) and 4 Ba at 3.58 Å", "Sn1 and Sn2": "4 Rh at 2.70 Å, 4 Sn at 3.30 Å and 4 Ba at 3.61 Å", "Sn3": "2 Ni at 2.63 Å, 3 Rh (2 at 2.63 and 1 at 2.75 Å) and 5 Ba (4 at 3.57 and 1 at 3.78 Å)"}, "lowest_mixture_of_other_formulas": [{"formula": "BaRh2Sn2", "space_group": "I4/mmm", "share_of_atoms": 0.5, "formation_energy_eV_per_atom": -0.663, "structure_is_by_analogy": true}, {"formula": "BaRhSn2", "space_group": "Cmcm", "share_of_atoms": 0.4, "formation_energy_eV_per_atom": -0.699, "structure_is_by_analogy": true}, {"formula": "Ni", "share_of_atoms": 0.1}], "energy_above_that_mixture_meV_per_atom": 59}, "notes_on_the_results": {"notes": ["The formation energy is relative to bcc Ba, ferromagnetic fcc Ni, fcc Rh and grey Sn.", "No lower state came from starting with parallel or opposed spins."]}, "run_times": {"relaxation_and_ground_state": ["The learned potential PET-OMat, first guess at the structure, which DFT may not use (10 atoms): 7 s on 4 vCPUs (AMD EPYC).", "r²SCAN single point, 6 runs (10 atoms): from 15 s (144 k-points, light settings) to 36 s (144 k-points, spin-polarised, light settings) on 4 vCPUs (AMD EPYC), summing to 2.9 min.", "r²SCAN single point, 3 runs (20 atoms, 72 k-points, spin-polarised, light settings): 21 to 29 s each on 16 vCPUs (AMD EPYC), summing to 75 s.", "r²SCAN relaxation (10 atoms, 192 k-points, 5 steps): 12 s on 16 vCPUs (AMD EPYC).", "r²SCAN single point with band energies (10 atoms, 196 k-points, bands at 121 k-points): 19 s on 16 vCPUs (AMD EPYC).", "r²SCAN single point with density of states (10 atoms, 72 k-points, 576-point k-mesh for the density of states): 33 s on 4 vCPUs (AMD EPYC).", "r²SCAN+SOC single point with density of states (10 atoms, 72 k-points, 576-point k-mesh for the density of states): 38 s on 16 vCPUs (AMD EPYC).", "Together these used 53 vCPU-minutes."]}}